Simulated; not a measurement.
{"formula": "C16H16O6", "space_group": "P-1", "property": "refractive index and optical absorption", "method": {"name": "r²SCAN+rVV10 by independent particles, moved to HSE06's gap, without excitons, local fields, phonons or spin–orbit coupling", "program": "dft", "known_error": "In our tests on three crystals of molecules or rare-gas atoms the refractive index was 6 to 9% too high, partly because their relaxed cells are denser than the measured ones."}, "notes": ["Local fields, which are strong in a molecule or a molecular ion, would lower the index most along its bonds, and can halve the birefringence, though they hardly changed a carbonate's.", "The onsets rest on HSE06's gap, which is too narrow in such crystals, and leave out excitons, which lower a real edge and so take back much of that error, or reverse it. In our two tests, that gap lay 0.3 and 0.4 eV above the measured edge of absorption.", "Coordinates of k are in the reciprocal axes of the conventional cell.", "The remaining notes are on the crystal's structure and ground state.", "In a crystal of molecules, the gap in r²SCAN+rVV10 was typically 35 to 45% narrower than by G₀W₀ in our tests."], "structure": {"cell": {"a": 6.78, "b": 7.298, "c": 7.922, "alpha": 67.8, "beta": 73.83, "gamma": 73.55}, "sites": [["C", "2i", 0.0057, 0.2664, 0.4056], ["C", "2i", 0.1805, 0.4699, 0.1288], ["C", "2i", 0.2446, 0.6724, 0.0424], ["C", "2i", 0.3426, 0.0428, 0.8159], ["C", "2i", 0.3883, 0.8823, 0.7507], ["C", "2i", 0.3816, 0.2324, 0.6922], ["C", "2i", 0.4679, 0.26, 0.5082], ["C", "2i", 0.4797, 0.9035, 0.5607], ["H", "2i", 0.0593, 0.7267, 0.4547], ["H", "2i", 0.115, 0.7357, 0.6595], ["H", "2i", 0.1008, 0.7883, 0.0471], ["H", "2i", 0.1319, 0.1348, 0.4065], ["H", "2i", 0.28, 0.0278, 0.9607], ["H", "2i", 0.3437, 0.6838, 0.125], ["H", "2i", 0.339, 0.3559, 0.7478], ["H", "2i", 0.5059, 0.5932, 0.5862], ["O", "2i", 0.0867, 0.4486, 0.3048], ["O", "2i", 0.2056, 0.3477, 0.0523], ["O", "2i", 0.3514, 0.6942, 0.8578]], "relaxed_in": "r²SCAN+rVV10", "starting_structure": "a measured one from the Crystallography Open Database"}, "values": {"refractive_index_at_long_wavelengths": 1.75, "electronic_permittivity": 3.06, "refractive_index_at_589_nm": 1.81, "refractive_index_at_589_nm_by_polarisation": {"at 19° from a": 1.51, "at 34° from b": 1.89, "at 26° from c": 1.99}, "birefringence_at_long_wavelengths": 0.408, "birefringence_at_589_nm": 0.479, "abbe_number": 17, "onset_of_direct_absorption_at_1_per_μm_eV": 3.97, "onset_above_band_gap_eV": 0.16, "onset_of_direct_absorption_at_10_per_μm_eV": 3.97, "direct_absorption_at_589_nm_per_μm": 0, "efficiency_of_an_ideal_solar_cell_0.5_μm_thick_by_direct_absorption_percent": 0.0}, "ground_state": {"method": "r²SCAN+rVV10", "program": "dft", "energy_above_hull_meV_per_atom": 226, "magnetic_order": "none"}, "notes_on_the_results": {"notes": ["Every transition is moved up by 0.70 eV, which makes the least direct gap 3.97 eV, as in HSE06. The band gap in HSE06 is 3.81 eV, and without phonons nothing is absorbed between the two.", "The transition across r²SCAN+rVV10's least direct gap, at a point near k = (0.22, 0.57, 0.52), is allowed: its Kane energy 2|p|²/m is 1.05 eV, as a mean over polarisations.", "Some polarisation reaches 1 per μm at 3.97 eV, and at 5.26 eV all of them do, a spread of 1.29 eV. The first polarisation lies at 46° from c and the last at 33° from a, 74° apart.", "Up to 11 eV, the mean ε₂, smoothed by 0.1 eV, has 6 peaks, of which the lowest in energy and the most prominent are 3.5 at 4.1 eV, 3.2 at 4.4 eV, 4.0 at 5.4 eV and 2.5 at 7.2 eV.", "The remaining notes are on the crystal's structure and ground state.", "Its volume ends 8% smaller than in the measured structure from which it began. The calculation leaves out thermal and zero-point expansion."]}, "run_times": {"this_property": ["HSE06 single point with band energies (38 atoms, 3×3×3 k-mesh, bands at 10 k-points): 39 s on 16 vCPUs (Intel Xeon).", "r²SCAN+rVV10 single point with independent-particle optics (38 atoms, 48 k-points, 24-point k-mesh for the optics, 145 bands, k·p interpolation between the k-points): 47 s on 16 vCPUs (Intel Xeon).", "r²SCAN+rVV10 single point with independent-particle optics (38 atoms, 48 k-points, 1 k-point for the optics, 52 empty bands): 22 s on 16 vCPUs (Intel Xeon).", "Together these used 29 vCPU-minutes."]}}